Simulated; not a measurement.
{"formula": "KAs4O6(N3)", "space_group": "P6/mmm", "property": "surface energy and band edges", "of": {"face": "(1 1 -2 0)", "termination": "half a plane of O, with KAs4O2N3 at 1.31 Å beneath it as cut"}, "method": {"name": "r²SCAN on a slab, with HSE06 for the band edges that are marked so", "program": "dft", "known_error": "In our tests on ten faces, ionisation energies were on average 0.4 eV off in HSE06 and 0.8 in r²SCAN, and up to 1.1 and 1.7 too low (MgO), and seven faces' affinities 0.3 and 0.4 eV off on average, and up to 0.9 and 1.2; the surface energy is untested."}, "notes": ["The band edges are the crystal's own, and leave out the face's states in the gap.", "The cut leaves half of one plane on each side, and a face that ends in a whole plane can have very different values.", "The cut breaks 9.2 K–O (3.08 Å) and 4.6 As–O (1.80 Å) bonds per nm², for the two new faces together.", "The slab is bare and stoichiometric. A learned potential (PET-OMat) chose its cut and starting positions, from which r²SCAN relaxed it, with its middle held. A reconstruction may have been missed.", "The remaining notes are on the crystal's structure and ground state.", "r²SCAN makes azides too stable beside N₂. So an azide can seem stable though the real one would release energy by giving off N₂.", "The gap in r²SCAN is typically 20 to 30% too narrow, by our tests."], "caution": "Some of these results are doubtful; see the notes after them.", "values": {"surface_energy_J_per_m2": 0.31, "ionisation_energy_eV": 5.02, "electron_affinity_eV": 1.67, "ionisation_energy_hse06_eV": 5.45, "electron_affinity_hse06_eV": 1.33, "gap_at_face_eV": 3.11, "empty_surface_states_below_conduction_bottom_eV": 0.24, "tensile_surface_stress_averaged_over_directions_N_per_m": -0.5, "outer_atoms_move_out_from_slab_middle_A": {"O": -0.48}}, "structure": {"cell": {"a": 5.237, "c": 9.551}, "sites": [["K", "1a", 0, 0, 0], ["As", "4h", "1/3", "2/3", 0.2714], ["O", "6i", 0.5, 0, 0.1698], ["N", "1b", 0, 0, 0.5], ["N", "2e", 0, 0, 0.3767]], "relaxed_in": "r²SCAN", "starting_structure": "a measured one from the Crystallography Open Database", "slab": {"atoms": 98, "thickness_A": 18.3, "surface_cell": {"a": 9.07, "b": 9.55, "gamma": 90.0}}}, "ground_state": {"method": "r²SCAN", "program": "dft", "energy_above_hull_meV_per_atom": 99, "magnetic_order": "none"}, "notes_on_the_results": {"notes": ["Relaxing forms new As–O bonds of 1.81 Å in place of severed ones.", "It moves O atoms by up to 1.7 Å, so the values are of a face that has rearranged, and may no longer end as it was cut."]}, "run_times": {"this_property": ["The learned potential PET-OMat, first guess at the structure, which DFT may not use (14 atoms): 15 s on 4 vCPUs (AMD EPYC).", "The learned potential PET-OMat, screening and relaxations of candidate slabs, 3 runs (at most 128 atoms): from 3.0 min (1 face) to 16 min (12 faces) on 16 vCPUs (AMD EPYC), summing to 23 min.", "r²SCAN relaxation in a fixed cell, 6 runs (cell with vacuum): from 25 s (42 atoms, 8 k-points, 7 steps) to 65 s (98 atoms, 4 k-points, 5 steps) on 16 vCPUs, summing to 3.4 min.", "r²SCAN single point, 7 runs (cell with vacuum): from 9 s (42 atoms, 12 k-points) to 51 s (84 atoms, 12 k-points) on 16 vCPUs, summing to 2.7 min.", "r²SCAN single point, 5 runs: from 8 s (14 atoms, 72 k-points) to 33 s (56 atoms, 6 k-points, cell with vacuum) on 4 vCPUs (AMD EPYC), summing to 86 s.", "r²SCAN single point with band energies, 3 runs (cell with vacuum): from 43 s (70 atoms, 12 k-points, bands at 18 k-points) to 2.4 min (84 atoms, 12 k-points, bands at 18 k-points) on 16 vCPUs, summing to 4.1 min.", "r²SCAN single point with band energies, 2 runs (14 atoms, bands at 1 k-point): 6 s (48 k-points) and 8 s (32 k-points) on 4 vCPUs.", "HSE06 single point, 4 runs: from 6 s (14 atoms, 32 k-points) to 2.0 min (70 atoms, 4 k-points, cell with vacuum) on 16 vCPUs (AMD EPYC), summing to 4.3 min.", "Together these used 10 vCPU-hours.", "These runs were for 3 cuts of its faces together."]}}